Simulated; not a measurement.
{"formula": "CrRu6Al5", "space_group": "Cmmm", "property": "surface energy and work function", "of": {"face": "(0 0 1)", "terminations": ["3 Ru, with CrAl2 at 1.47 Å beneath it as cut", "3 Al, with 3 Ru at 1.50 Å beneath it as cut"]}, "method": {"name": "r²SCAN on a slab", "program": "dft", "known_error": "In our r²SCAN tests, work functions were 0.2 eV too low on average and up to 0.7 (37 faces of 16 crystals), and five elements' mean surface energies within 21% of measurement; compounds' are untested."}, "notes": ["The slab has no spin, so any moment that Cr would take up at the face is left out.", "The surface stress is rough: in our test on one face of a metal, it went from 0.8 to 1.9 N/m with the mesh and the thickness.", "The cut breaks 45.3 Ru–Al (2.55 to 2.61 Å), 11.3 Ru–Ru (2.99 to 3.03 Å), 7.6 Al–Al (2.98 Å) and 3.8 Cr–Al (2.98 Å) bonds per nm², for the two new faces together.", "The slab's two sides differ, so its energy and stress are their means, and any pair of numbers is in the order of the terminations.", "The slab is bare and stoichiometric. A learned potential (PET-OMat) chose its cut and starting positions, from which r²SCAN relaxed it, with its middle held. A reconstruction may have been missed, and no other thickness was tried.", "The remaining notes are on the crystal's structure and ground state.", "r²SCAN puts the magnetic metals Cr, Fe and Co too low in energy beside many of their compounds, so one that has been made can seem unstable, most of all where that element is among its competing phases."], "values": {"mean_surface_energy_J_per_m2": 2.83, "work_function_eV": [4.02, 3.0], "mean_tensile_surface_stress_averaged_over_directions_N_per_m": 0.7, "outer_atoms_move_out_from_slab_middle_A": [{"Ru": -0.12}, {"Al": -0.16}]}, "structure": {"cell": {"a": 4.203, "b": 12.605, "c": 5.954}, "sites": [["Cr", "2a", 0, 0, 0], ["Ru", "4l", 0, 0.5, 0.2453], ["Ru", "8n", 0, 0.1642, 0.2486], ["Al", "2d", 0, 0, 0.5], ["Al", "4i", 0, 0.3322, 0], ["Al", "4j", 0, 0.334, 0.5]], "relaxed_in": "r²SCAN", "starting_structure": "a calculated one from the Alexandria database", "slab": {"atoms": 24, "thickness_A": 11.9, "surface_cell": {"a": 4.2, "b": 6.64, "gamma": 108.4}}}, "ground_state": {"method": "r²SCAN", "program": "dft", "energy_above_hull_meV_per_atom": 2, "magnetic_order": "none"}, "run_times": {"this_property": ["The learned potential PET-OMat, first guess at the structure, which DFT may not use (12 atoms): 9 s on 4 vCPUs (AMD EPYC).", "The learned potential PET-OMat, screening and relaxations of candidate slabs, 3 runs (at most 112 atoms): from 26 s (1 face) to 4.2 min (14 faces) on 16 vCPUs (AMD EPYC), summing to 6.1 min.", "r²SCAN relaxation in a fixed cell, 3 runs (cell with vacuum): from 27 s (24 atoms, 81 k-points, 7 steps) to 40 s (60 atoms, 21 k-points, 5 steps) on 16 vCPUs, summing to 1.7 min.", "r²SCAN single point, 6 runs: from 16 s (12 atoms, 1,430 k-points) to 1.8 min (12 atoms, 1,550 k-points) on 16 vCPUs, summing to 4.5 min.", "Together these used 3.3 vCPU-hours.", "These runs were for 3 cuts of its faces together."]}}